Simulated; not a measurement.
{"formula": "LaZnSn", "space_group": "P-6m2", "property": "plasma frequency and Fermi velocity", "method": {"name": "r²SCAN", "program": "The DFT code and BoltzTraP2 26.3.1", "known_error": "In our tests on 28 metals, its plasma frequencies missed the measured ones by 13% in the median and were mostly too high, most of all in the magnets Fe and FeSn, at 1.7 and 2.6 times the measured."}, "notes": ["BoltzTraP2 interpolated the bands from 216 irreducible k-points. The sums over the Fermi surface are at 300 K, without spin–orbit coupling. The plasma frequency is Drude's, unscreened. All electrons are taken to have one mean free path λ, which isn't calculated. Correlations that make electrons heavier are left out."], "caution": "The crystal's structure or ground state is in some doubt; see the notes after the results.", "structure": {"cell": {"a": 4.512, "c": 4.498}, "sites": [["La", "1a", 0, 0, 0], ["Zn", "1d", "1/3", "2/3", 0.5], ["Sn", "1f", "2/3", "1/3", 0.5]], "relaxed_in": "r²SCAN", "starting_structure": "a guess, made by putting other elements into a structure that a learned potential had relaxed, and scaling its cell"}, "values": {"plasma_frequency_eV": 3.4, "rms_fermi_velocity_1e5_m_per_s": 4.53, "resistivity_times_mean_free_path_1e-16_ohm_m2": 20.1, "lowest_plasma_frequency_eV": 2.94, "highest_plasma_frequency_eV": 3.6, "resistivity_times_mean_free_path_along_best_axis_1e-16_ohm_m2": 19.1, "resistivity_times_mean_free_path_along_worst_axis_1e-16_ohm_m2": 22.4}, "ground_state": {"method": "r²SCAN", "program": "dft", "energy_above_hull_meV_per_atom": 45, "magnetic_order": "none"}, "notes_on_the_results": {"notes": ["The plasma frequency is 3.60 eV in the ab plane and 2.94 along c, with a root mean square of 3.40. On their own k-mesh, these sums have 0.57 states per eV and atom at the Fermi level.", "The resistivity times λ is 19.1 × 10⁻¹⁶ Ω m² in the ab plane and 22.4 along c, with a harmonic mean of 20.1.", "The remaining notes are on the crystal's structure and ground state.", "The crystal lies 45 meV per atom above another structure of this formula, one from the Materials Project in space group P6_3/mmc."]}, "run_times": {"this_property": ["r²SCAN single point with band energies, 3 runs (3 atoms, 9×9×9 k-mesh): from 8 s (bands at 84 k-points) to 19 s (bands at 216 k-points) on 4 vCPUs (Intel Xeon), summing to 40 s.", "BoltzTraP2, band interpolation and Boltzmann transport, 2 runs (3 atoms, 3 bands): 4 s (84 irreducible k-points) and 4 s (216 irreducible k-points) on 4 vCPUs (AMD EPYC).", "Together these used 3.2 vCPU-minutes."]}}